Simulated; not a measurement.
{"formula": "Ca2PdPt4Si3", "space_group": "P-4m2", "property": "band gap", "method": {"name": "HSE06, without phonons or spin–orbit coupling", "program": "dft", "known_error": "In our tests HSE06 closed several narrow gaps, of up to 0.3 eV, and an optical one of 0.75 eV. A zero can also be false where the real crystal has a lower symmetry."}, "values": {"band_gap_eV": 0.0, "band_gap_with_spin_orbit_eV": null}, "structure": {"cell": {"a": 4.086, "c": 10.593}, "sites": [["Ca", "2g", 0, 0.5, 0.2438], ["Pd", "1a", 0, 0, 0], ["Pt", "1c", 0.5, 0.5, 0.5], ["Pt", "1d", 0, 0, 0.5], ["Pt", "2g", 0, 0.5, 0.8459], ["Si", "1b", 0.5, 0.5, 0], ["Si", "2g", 0, 0.5, 0.629]], "relaxed_in": "r²SCAN", "starting_structure": "a calculated one from the Alexandria database"}, "ground_state": {"method": "r²SCAN", "program": "dft", "energy_above_hull_meV_per_atom": 93, "band_gap_eV": 0.0, "band_gap_with_spin_orbit_eV": 0.0, "magnetic_order": "none"}, "notes_on_the_results": {"notes": ["HSE06 with spin–orbit coupling wasn't run, since so plain a metal would have no gap with it either."]}, "run_times": {"this_property": ["HSE06 single point with band energies (10 atoms, 147 k-points, bands at 6 k-points): 83 s on 16 vCPUs (Intel Xeon)."]}}